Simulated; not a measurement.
{"series": "The residual resistivity of ScSi (CrB type) with defects, about 6 for each 100 of all the crystal's sites", "what_changes": "the defect", "about": "These values are gathered from the members' own records, and the series may have further members that aren't given here. A pair of members is compared in the methods that have both. The methods disagree on it if two put it in opposite orders, each by more than any stated margin, and it's otherwise too close to tell if one is within that margin. Signs are counted likewise. A percentage is null where the mean size is within the margin. Agreement between methods doesn't show that they're right.", "quantities": [{"quantity": "the residual resistivity, in µΩ·cm", "methods_and_checks": ["The Kubo–Greenwood formula on plane-wave DFT in VASP, with our own extrapolation from an added scattering rate η to none, in three random supercells of about 200 sites, with their atoms at rest after relaxations by a learned potential and then PBEsol. The cells' scatter leaves a value unsure by several per cent or more, in all the methods alike, so close members' order is unsure. We didn't calculate whether a crystal would hold so much disorder. We compared about 680 of our results with about 3 defects for each 100 sites, in PBEsol, with the dilute limit by another method and program, which they needn't match exactly. In hosts with ample carriers, about 530 defects with no spin gave a median of 0.99 times that limit, with four fifths between 0.78 and 1.22 times, and all between 0.3 and 2.5. Another 70 weak scatterers, whose limit is under 5 µΩ·cm, gave 0.8 to 2.3 times, and 34 that were run with spin 0.2 to 1.9. In semimetals and other hosts with few carriers, 46 gave 0.1 to 3.3 times. That leaves out the cases that we call unresolved and ten whose guests lay in another place, and no larger amount was compared. The functionals share these errors, so their spread is no bound on them. This method narrowly passed its lab check on crystals. r²SCAN (or PBEsol, for three with moments) was off by a factor of 1.32 on average, where our limit for passing is 1.35, against the measured residual resistivities of 21 crystals with 2 to 26% of vacancies or solutes. It gave 0.6 to 1.3 times the measured value, but 3.5 times for one nitride whose perfect crystal is unstable. It put in the right order all ten pairs that differ only in amount, and whose measured values differ by over 20%. None had interstitials or exchanged atoms, and none was of NiAl, TiN, Ru, Mo, Rh or Ir."], "members": [{"member": "Sc on sites of Si", "r²SCAN": 162.0, "PBEsol": 159.0, "LDA": 161.0}, {"member": "Si on sites of Sc", "note": "In the relaxation up to 12 of a cell's atoms on sites moved by over 0.6 Å, so many of its defects may have changed their form, and the name says only how they began.", "r²SCAN": 102.0, "PBEsol": 99.2, "LDA": 101.0}, {"member": "vacancies on sites of Sc", "r²SCAN": 144.0, "PBEsol": 140.0, "LDA": 142.0}, {"member": "vacancies on sites of Si", "note": "In r²SCAN the cells differ so much that the value is over 15% unsure. Its moments began parallel, and its electrons' spins never flip. Unaligned moments or spin–orbit coupling could raise the value. r²SCAN tends to overestimate metals' moments. It rests on only 2 of the three cells.", "PBEsol": 119.0, "r²SCAN": 119.0, "LDA": 119.0}], "agreement": {"margin": 2.0, "all methods": {"on_each_member's_sign": {"agree": 4, "disagree": 0}, "on_each_pair's_order": {"agree": 6, "disagree": 0}}, "PBEsol against r²SCAN": {"on_each_member's_sign": {"agree": 4, "disagree": 0}, "on_each_pair's_order": {"agree": 6, "disagree": 0}, "mean_difference": -2.45, "mean_absolute_difference_as_percent_of_the_mean_size": 1.9, "mean_absolute_difference_in_changes_between_members_as_percent_of_their_mean_size": 6.0}, "LDA against r²SCAN": {"on_each_member's_sign": {"agree": 4, "disagree": 0}, "on_each_pair's_order": {"agree": 6, "disagree": 0}, "mean_difference": -1.0, "mean_absolute_difference_as_percent_of_the_mean_size": 0.8, "mean_absolute_difference_in_changes_between_members_as_percent_of_their_mean_size": 2.9}}}]}